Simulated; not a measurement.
{"material": "amorphous SiO₂/largely crystalline HfO₂ with an oxide layer of Tb", "family": "dipole layers between amorphous silica and largely crystalline hafnia", "design": {"dopant": "Tb", "codopant": null, "share": 50}, "added_cations_1e14_per_cm2": {"Tb": 7.26}, "method": "Learned potentials made this structure. NEP89 quenched the two films, and PET-MAD relaxed them, and then, with every mass set to 25 u, melted the middle of the stack at 5000 K, held it at 3200 K for 4.5 ps, cooled it to 1400 K in 9 ps and then to 100 K, and relaxed it. r²SCAN in our DFT code at 500 eV (PAW, Γ point, dipole correction) then relaxed it for up to 12 steps, towards 0.12 eV/Å. Atoms tagged 0 stayed where the potentials put them, and those tagged 2 moved as one body. The undoped stacks' and crystalline oxides' values were calculated beforehand in our DFT code, with the same PAW files. A threshold shift is the vacuum step of a blank, which is the same stack with a layer of HfO₂, less this stack's. The learned potential is poor for open 4f shells, so it melted Y in place of Tb, and only the DFT relaxation tells the two apart. There Tb is trivalent, with its 4f electrons held in the core, so their levels are left out of the gap.", "check_against_measurements": "This method missed its check: for six elements, differences between mean shifts were 0.32 V off, where 0.25 was allowed and predicting no change gives 0.44. That supports a large change's direction, and not its size. The other quantities are unchecked. No measured shift was compared for Tb.", "limits": "There is no silicon channel, gate metal or fixed charge, and the layer was put at the interface by hand. The potentials have no explicit long-range electrostatics. PET-MAD's energies favour large dipoles more than r²SCAN's do, so it probably exaggerates differences between layers. The slab's free faces can set its gap. The melt's height is fixed by an assumed volume for each oxide, which the added thickness mostly repeats.", "note": "This is one small glass. Its step scatters from glass to glass by 0.6 to 1.2 V, depending on the layer, so only the mean of many is a prediction. A state's shares are as our DFT code divides it among the atoms, and another division would give other shares.", "caution": "Some of these results are doubtful; see the notes after them.", "zero_of_the_shifts": "The blank only adds HfO₂ to HfO₂, which should shift nothing, yet its vacuum step lies 0.26 ± 0.05 V from that of the stack with no layer, for an unknown cause. So the zero of these shifts is unsure by about that much, and those from the blank were mostly more negative than the measured ones.", "threshold_shift_of_all_cells_V": {"mean": -0.387, "standard_error": 0.08, "cells": 128, "mean_from_the_stack_with_no_layer": -0.123}, "r2SCAN": {"vacuum_step_hafnia_less_silica_eV": -0.782, "slab_gap_eV": 3.972, "highest_filled_state_shares": {"O": 0.94, "Si": 0.0, "Hf": 0.05, "Tb": 0.01}, "lowest_empty_state_shares": {"O": 0.47, "Si": 0.01, "Hf": 0.36, "Tb": 0.16}, "threshold_shift_V": -0.908, "largest_force_left_eV_per_angstrom": 1.175, "dopants": {"Tb": {"effective_coordination_number": 5.19, "oxygen_bond_angstrom": 2.261, "share_of_its_oxygens_on_Si": 0.53, "share_of_its_oxygens_on_Hf": 0.62}}, "Si_O_Si_bridges": 38, "oxygens_on_one_Si": 20, "O_O_bonds": 0}, "structure_from_the_learned_potentials": {"cell_angstrom": [10.5, 10.5, 29.0], "elements": "O O O O O O O O O Si O O Si Si O Si Si Si O O O O O O O Si O O O O O Si O O O O O O O O O O Si Si Si O Si O O O Si O O O Si Si O O Si Si Si O Si O Si Si O O Si O Si Si O Hf O O O O O O O Hf Hf O O O Hf Hf O Hf O O O Hf Hf O Hf O O O Hf O O O O O O Hf O O O O Hf O O Hf O Hf Hf O O O O Hf O Hf O O O O O Hf O Hf Hf O Hf Hf O Hf O Hf O O O Tb O Tb Tb Tb Tb O Tb O Tb Tb O O O O O O O O", "tags": "10010001001010111010110111011000110111100011001000000010111011111011000022212112122111212112221111111212121121222111112212211211122222122122212211111111111111111111", "positions_angstrom": [[2.771, 1.896, 10.284], [7.977, 2.748, 6.757], [0.426, 9.484, 7.339], [5.706, 4.639, 16.078], [2.584, 2.646, 5.629], [4.185, 0.449, 6.09], [9.515, 9.741, 5.152], [1.468, 6.089, 9.618], [2.039, 4.202, 7.655], [7.746, 1.691, 7.952], [9.595, 8.624, 11.985], [6.371, 1.012, 7.495], [2.256, 0.722, 9.334], [0.568, 9.525, 5.712], [5.385, 2.607, 14.393], [5.272, 4.935, 9.537], [1.137, 5.372, 11.074], [9.56, 9.828, 8.127], [5.288, 0.545, 10.084], [1.297, 8.131, 5.215], [8.378, 6.098, 10.085], [3.138, 9.793, 9.56], [8.597, 4.931, 5.515], [10.225, 4.669, 11.298], [7.551, 2.009, 9.543], [3.459, 3.164, 10.956], [0.085, 3.268, 6.127], [2.052, 9.399, 12.692], [5.476, 5.844, 10.838], [8.351, 9.051, 7.371], [9.152, 0.88, 7.957], [5.559, 10.349, 6.748], [4.21, 7.14, 12.835], [2.373, 4.351, 11.12], [2.138, 6.81, 7.391], [0.885, 0.23, 9.923], [9.536, 9.271, 9.658], [6.95, 2.014, 11.932], [9.295, 6.244, 19.615], [9.245, 4.48, 8.099], [2.243, 1.184, 7.781], [7.773, 6.522, 7.466], [8.277, 9.959, 17.008], [5.399, 7.2, 11.75], [9.147, 3.828, 6.591], [1.614, 5.299, 5.332], [3.85, 2.541, 13.955], [8.038, 7.598, 5.13], [1.598, 0.23, 5.379], [6.657, 4.666, 8.726], [1.607, 3.85, 6.137], [4.051, 5.562, 8.649], [10.165, 6.702, 6.495], [6.602, 9.758, 5.608], [6.694, 1.073, 10.694], [1.216, 6.734, 6.056], [2.962, 3.56, 14.866], [3.216, 1.07, 13.899], [4.784, 9.573, 9.562], [2.69, 1.112, 6.212], [6.039, 3.027, 15.807], [5.106, 8.389, 10.6], [8.999, 9.878, 11.149], [6.802, 7.266, 12.566], [2.156, 10.372, 14.044], [8.066, 5.465, 8.647], [4.716, 3.496, 10.001], [9.497, 0.742, 11.89], [8.619, 6.443, 6.093], [5.19, 9.317, 7.98], [2.451, 5.576, 8.403], [8.099, 9.102, 5.759], [5.549, 3.88, 22.053], [4.08, 7.381, 23.44], [2.784, 2.134, 23.816], [6.773, 5.586, 20.098], [5.226, 9.13, 23.866], [8.39, 8.289, 17.082], [6.14, 6.779, 17.635], [8.079, 3.882, 21.863], [0.602, 8.017, 15.322], [6.666, 5.63, 22.344], [1.415, 2.134, 22.341], [7.98, 10.34, 15.504], [1.434, 5.724, 20.227], [3.435, 8.364, 18.351], [1.416, 9.132, 22.338], [0.442, 1.788, 17.735], [10.477, 2.13, 23.867], [2.58, 0.318, 19.654], [6.837, 3.588, 18.312], [2.785, 9.135, 23.813], [2.783, 5.637, 23.814], [4.079, 0.38, 23.443], [9.213, 4.1, 15.444], [9.668, 2.146, 19.293], [2.669, 4.138, 19.57], [4.429, 0.394, 19.344], [2.878, 9.326, 15.106], [9.306, 9.032, 19.886], [2.199, 8.443, 16.801], [2.83, 7.382, 21.856], [4.193, 5.908, 19.957], [5.224, 5.63, 23.866], [1.817, 2.148, 20.08], [8.034, 5.633, 23.82], [0.722, 0.381, 14.477], [5.704, 1.796, 18.749], [0.299, 3.883, 22.054], [5.96, 8.738, 20.205], [0.3, 7.383, 22.053], [10.478, 9.132, 23.866], [9.33, 7.382, 23.446], [7.248, 0.013, 18.228], [8.468, 6.156, 14.75], [5.475, 5.044, 18.484], [8.977, 5.168, 17.173], [2.293, 4.738, 16.275], [4.078, 3.88, 23.444], [8.08, 0.382, 21.861], [1.789, 0.262, 17.796], [8.036, 2.134, 23.821], [8.081, 7.381, 21.862], [0.258, 7.457, 19.786], [4.468, 3.23, 19.434], [6.667, 2.132, 22.346], [1.733, 9.03, 20.277], [7.631, 2.875, 15.635], [1.457, 3.598, 17.866], [2.829, 0.383, 21.857], [5.551, 0.382, 22.054], [9.332, 0.381, 23.444], [0.301, 0.382, 22.05], [1.415, 5.634, 22.34], [4.135, 7.813, 20.112], [5.226, 2.131, 23.87], [6.667, 9.132, 22.343], [8.614, 0.478, 19.725], [5.553, 7.381, 22.053], [9.329, 3.882, 23.447], [8.035, 9.135, 23.819], [9.808, 6.92, 16.311], [2.827, 3.882, 21.859], [10.477, 5.632, 23.868], [9.61, 0.152, 17.662], [1.231, 8.765, 10.807], [0.687, 7.452, 17.833], [8.507, 4.183, 19.513], [8.805, 6.586, 12.154], [9.268, 1.117, 14.332], [2.312, 7.403, 13.83], [7.107, 1.843, 20.23], [6.413, 6.56, 15.531], [3.5, 4.965, 17.836], [7.542, 7.574, 19.274], [8.954, 2.849, 11.474], [5.323, 2.017, 16.834], [9.257, 3.258, 13.528], [3.97, 2.98, 12.426], [7.432, 10.107, 10.846], [2.9, 6.714, 15.894], [0.503, 5.288, 15.51], [10.23, 2.453, 16.029], [1.11, 6.691, 12.045]]}, "structure_after_r2SCAN": {"cell_angstrom": [10.5, 10.5, 29.0], "elements": "O O O O O O O O O Si O O Si Si O Si Si Si O O O O O O O Si O O O O O Si O O O O O O O O O O Si Si Si O Si O O O Si O O O Si Si O O Si Si Si O Si O Si Si O O Si O Si Si O Hf O O O O O O O Hf Hf O O O Hf Hf O Hf O O O Hf Hf O Hf O O O Hf O O O O O O Hf O O O O Hf O O Hf O Hf Hf O O O O Hf O Hf O O O O O Hf O Hf Hf O Hf Hf O Hf O Hf O O O Tb O Tb Tb Tb Tb O Tb O Tb Tb O O O O O O O O", "tags": "10010001001010111010110111011000110111100011001000000010111011111011000022212112122111212112221111111212121121222111112212211211122222122122212211111111111111111111", "positions_angstrom": [[2.612, 1.922, 10.208], [7.977, 2.748, 6.757], [0.426, 9.484, 7.339], [6.239, 3.681, 16.023], [2.584, 2.646, 5.629], [4.185, 0.449, 6.09], [9.515, 9.741, 5.152], [1.461, 5.938, 9.64], [2.039, 4.202, 7.655], [7.746, 1.691, 7.952], [9.582, 8.404, 11.924], [6.371, 1.012, 7.495], [2.248, 0.648, 9.31], [0.568, 9.525, 5.712], [5.513, 1.92, 14.199], [5.268, 4.897, 9.507], [1.163, 5.192, 11.073], [9.56, 9.828, 8.127], [5.331, 0.559, 10.125], [1.297, 8.131, 5.215], [8.435, 6.066, 10.065], [3.202, 9.789, 9.616], [8.597, 4.931, 5.515], [10.285, 4.418, 11.207], [7.572, 1.979, 9.536], [3.475, 3.051, 10.928], [0.085, 3.268, 6.127], [1.886, 9.019, 12.878], [5.542, 5.799, 10.783], [8.351, 9.051, 7.371], [9.152, 0.88, 7.957], [5.559, 10.349, 6.748], [4.21, 7.139, 12.527], [2.502, 4.312, 11.301], [2.138, 6.81, 7.391], [0.877, 0.087, 9.848], [9.492, 9.17, 9.622], [7.153, 2.003, 11.933], [9.986, 4.851, 19.393], [9.245, 4.48, 8.099], [2.243, 1.184, 7.781], [7.773, 6.522, 7.466], [8.684, 8.965, 16.694], [5.523, 7.179, 11.642], [9.147, 3.828, 6.591], [1.614, 5.299, 5.332], [3.997, 1.956, 13.772], [8.038, 7.598, 5.13], [1.598, 0.23, 5.379], [6.657, 4.666, 8.726], [1.607, 3.85, 6.137], [4.051, 5.562, 8.649], [10.165, 6.702, 6.495], [6.602, 9.758, 5.608], [6.755, 1.076, 10.716], [1.216, 6.734, 6.056], [3.116, 2.913, 14.728], [3.43, 0.463, 13.678], [4.844, 9.585, 9.569], [2.69, 1.112, 6.212], [6.395, 2.078, 15.525], [5.314, 8.374, 10.496], [8.966, 9.654, 11.116], [6.874, 7.14, 12.525], [2.416, 9.825, 14.212], [8.066, 5.465, 8.647], [4.698, 3.457, 9.962], [9.664, 0.392, 11.911], [8.619, 6.443, 6.093], [5.19, 9.317, 7.98], [2.451, 5.576, 8.403], [8.099, 9.102, 5.759], [6.16, 2.592, 21.781], [4.69, 6.093, 23.168], [3.395, 0.846, 23.543], [7.377, 4.277, 19.861], [5.837, 7.843, 23.594], [8.535, 7.301, 16.742], [6.319, 5.766, 17.877], [8.69, 2.594, 21.591], [0.882, 7.46, 15.176], [7.277, 4.343, 22.072], [2.026, 0.846, 22.068], [8.413, 9.472, 15.221], [2.06, 4.456, 19.942], [3.853, 7.354, 18.248], [2.027, 7.845, 22.066], [0.933, 0.668, 17.396], [11.088, 0.843, 23.595], [3.175, -0.962, 19.447], [7.516, 2.335, 18.026], [3.396, 7.848, 23.541], [3.394, 4.349, 23.542], [4.69, -0.907, 23.171], [9.378, 3.354, 15.38], [10.322, 0.787, 19.13], [3.27, 2.88, 19.33], [5.014, -0.756, 19.066], [3.201, 8.681, 15.065], [9.858, 7.734, 19.558], [2.566, 7.645, 16.757], [3.44, 6.095, 21.584], [4.785, 4.543, 19.78], [5.835, 4.342, 23.593], [2.496, 0.891, 19.833], [8.645, 4.346, 23.547], [1.215, 0.025, 15.045], [6.332, 0.562, 18.426], [0.91, 2.595, 21.782], [6.748, 7.536, 19.969], [0.911, 6.095, 21.78], [11.089, 7.844, 23.594], [9.941, 6.094, 23.174], [7.741, -1.0, 17.939], [8.894, 5.526, 14.351], [6.063, 3.71, 18.296], [8.628, 4.739, 16.847], [2.606, 3.984, 16.238], [4.689, 2.592, 23.172], [8.69, -0.906, 21.589], [2.274, -0.895, 17.614], [8.647, 0.846, 23.548], [8.692, 6.093, 21.589], [0.903, 6.158, 19.56], [5.096, 2.016, 19.109], [7.278, 0.845, 22.073], [2.103, 7.86, 20.027], [7.93, 1.909, 15.054], [1.943, 2.452, 17.654], [3.44, -0.905, 21.585], [6.162, -0.905, 21.781], [9.943, -0.907, 23.172], [0.912, -0.906, 21.777], [2.026, 4.346, 22.068], [5.028, 6.456, 19.625], [5.837, 0.843, 23.598], [7.278, 7.844, 22.071], [9.178, -0.818, 19.484], [6.164, 6.093, 21.78], [9.94, 2.594, 23.175], [8.646, 7.847, 23.546], [10.188, 6.184, 15.997], [3.438, 2.595, 21.587], [11.088, 4.345, 23.596], [10.097, -1.044, 17.337], [1.193, 8.644, 10.906], [1.079, 6.459, 17.57], [9.105, 2.797, 19.422], [8.849, 6.377, 12.16], [9.645, 0.47, 14.279], [2.525, 6.859, 13.73], [7.706, 0.628, 19.972], [7.006, 5.7, 15.742], [4.041, 3.822, 17.584], [8.266, 6.213, 19.046], [9.242, 2.524, 11.505], [5.853, 0.952, 16.538], [9.876, 2.668, 13.542], [4.074, 2.561, 12.302], [7.446, 10.082, 10.874], [3.159, 5.911, 15.696], [0.655, 4.42, 15.687], [10.194, 1.745, 16.244], [1.043, 6.469, 12.056]]}, "notes_on_the_results": {"known_limit": "Where our DFT code holds a lanthanide's 4f shell in the core, it uses pslibrary's PAW files with an added f projector. That projector was set by agreement with VASP, so a repeat in VASP isn't wholly independent. "}, "run_times": ["melt and quench of 2 cells with the learned potential PET-MAD, 64 runs (164 atoms): 2,140 to 5,360 s each on 4 vCPUs (AMD EPYC, Intel Xeon).", "r²SCAN relaxation in our DFT code, 128 runs (164 atoms): 125 to 1,209 s each on 16 vCPUs (AMD EPYC, Intel Xeon).", "HSE06 single point in our DFT code, 4 runs (164 atoms): 485 to 1,834 s each on 16 vCPUs (AMD EPYC, Intel Xeon)."]}